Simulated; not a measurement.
{"formula": "W3MoTe4Se4", "space_group": "P3m1", "property": "spin–orbit splittings at the band edges", "method": {"name": "r²SCAN with spin–orbit coupling", "program": "The DFT code for the states' shares on the atoms", "known_error": "In our tests on 11 semiconductors with no atom heavier than tellurium, r²SCAN's split-off energies were typically 5% under the measured ones (in Carrier and Wei, arXiv:cond-mat/0403409), while its gaps are usually too narrow, and its spin splittings have had only one test against measurement (Sakano et al., arXiv:1205.3005)."}, "notes": ["The bands, and so the gap, were made self-consistent with spin–orbit coupling, with no atom moved.", "The remaining notes are on the crystal's structure and ground state.", "Without spin–orbit coupling, a narrow gap in r²SCAN+rVV10 of a compound of Sb, Te, Hg or Tl can be too wide as well as too narrow.", "With spin–orbit coupling a gap in r²SCAN+rVV10 is usually too narrow, so it needn't be nearer the real one than the gap without."], "structure": {"cell": {"a": 3.412, "c": 27.417}, "sites": [["W", "1a", 0, 0, 0], ["W", "1a", 0, 0, 0.4862], ["W", "1b", "1/3", "2/3", 0.2363], ["Mo", "1b", "1/3", "2/3", 0.75], ["Te", "1a", 0, 0, 0.6828], ["Te", "1a", 0, 0, 0.8173], ["Te", "1b", "1/3", "2/3", 0.4187], ["Te", "1b", "1/3", "2/3", 0.5537], ["Se", "1a", 0, 0, 0.1769], ["Se", "1a", 0, 0, 0.2956], ["Se", "1b", "1/3", "2/3", 0.0593], ["Se", "1b", "1/3", "2/3", 0.9406]], "relaxed_in": "r²SCAN+rVV10", "starting_structure": "a calculated one from the Alexandria database"}, "values": {"r²SCAN_gap_without_the_coupling_eV": 0.62, "r²SCAN_gap_with_the_coupling_eV": 0.38, "valence_top_at": "K", "conduction_bottom_at": "K", "valence_spin_splitting_meV": 460, "conduction_spin_splitting_meV": 21}, "ground_state": {"method": "r²SCAN+rVV10", "program": "dft", "energy_above_hull_meV_per_atom": 42, "magnetic_order": "none"}, "notes_on_the_results": {"notes": ["Without the coupling, neither edge is a threefold level that lies clear of the other bands, so no split-off energy is given.", "Spins at the valence edge: the band's two branches lie 460 meV apart, with their spins along [0 0 1]. The second branch is taken as the nearest level with an opposed spin that has over half in common with the edge (here 88%). That is the sum, over the atoms, of the smaller of the two states' shares on each, from a further run that projected them on atomic orbitals. A nearer level with an opposed spin lies 244 meV lower than the edge, but has only 12% in common with it by their shares on the atoms, and so is taken as another band's. The splitting includes any repulsion from that band. The edge is a valley away from the k-points at which time reversal makes them meet, so it has no linear coefficient.", "Spins at the conduction edge: the band's two branches lie 21 meV apart, with their spins along [0 0 1]. The second branch is taken as the nearest level with an opposed spin that has over half in common with the edge (here 99%). That is the sum, over the atoms, of the smaller of the two states' shares on each, from a further run that projected them on atomic orbitals. A nearer level with an opposed spin lies 4.2 meV higher than the edge, but has under 1% in common with it by their shares on the atoms, and so is taken as another band's. The splitting includes any repulsion from that band. The edge is a valley away from the k-points at which time reversal makes them meet, so it has no linear coefficient."]}, "run_times": {"this_property": ["r²SCAN single point, 2 runs (12 atoms): 10 s (49 k-points) and 21 s (144 k-points) on 4 vCPUs (AMD EPYC).", "r²SCAN single point with band energies (12 atoms, 144 k-points, bands at 65 k-points): 17 s on 16 vCPUs (AMD EPYC).", "r²SCAN single point with band energies (12 atoms, 144 k-points, bands at 23 k-points): 26 s on 4 vCPUs (AMD EPYC).", "r²SCAN+SOC single point with band energies (12 atoms, 64 k-points, with a search for the band edges over many further k-points): 45 s on 16 vCPUs (AMD EPYC).", "r²SCAN+SOC single point with band energies (12 atoms, 64 k-points, bands at 3 k-points): 4.8 min on 4 vCPUs (Intel Xeon).", "Together these used 39 vCPU-minutes."]}}